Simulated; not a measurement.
{"formula": "Sc6CoSb2", "space_group": "P-62m", "property": "surface energy and work function", "of": {"face": "(1 0 -1 0)", "termination": "Sc, with Sb at 0.40 Å beneath it as cut"}, "method": {"name": "r²SCAN on a slab", "program": "dft", "known_error": "In our r²SCAN tests on four faces of Fe and Ni, work functions were 0.25 to 1.0 eV too low, and Fe's mean surface energy matched measurement; other magnets' are untested."}, "notes": ["Those differ slightly, which adds to the error of any difference between the runs, and can by itself fail a check.", "The slab was started in the crystal's magnetic order, and no other was tried at the face.", "The surface stress is rough: in our test on one face of a metal, it went from 0.8 to 1.9 N/m with the mesh and the thickness.", "The moments are sizes, for each element's outermost atoms, however deep those lie. Each is within a sphere whose radius is about 0.4 of its atom's shortest bond, so a change in that bond at the face changes the value by that alone.", "The cut breaks 20.2 Sc–Sb (3.00 to 3.05 Å) and 13.5 Sc–Sc (3.44 Å) bonds per nm², for the two new faces together.", "The slab is bare and stoichiometric. A learned potential (PET-OMat) chose its cut and starting positions, from which r²SCAN relaxed it. A reconstruction may have been missed, and no other thickness was tried.", "The values leave out spin–orbit coupling.", "The remaining notes are on the crystal's structure and ground state.", "r²SCAN puts the magnetic metals Cr, Fe and Co too low in energy beside many of their compounds, so one that has been made can seem unstable, most of all where that element is among its competing phases.", "r²SCAN can give a metal moments that are too large, or that the real one lacks, and can choose the wrong order."], "caution": "Some of these results are doubtful; see the notes after them.", "structure": {"cell": {"a": 7.665, "c": 3.878}, "sites": [["Sc", "3f", 0.3935, 0, 0], ["Sc", "3g", 0.765, 0, 0.5], ["Co", "1a", 0, 0, 0], ["Sb", "2d", "1/3", "2/3", 0.5]], "relaxed_in": "r²SCAN", "starting_structure": "a calculated one, made by putting other elements into a structure from the Materials Project or the Crystallography Open Database and relaxing it with the learned potential PET-OMat", "slab": {"atoms": 18, "thickness_A": 13.3, "surface_cell": {"a": 3.88, "b": 7.66, "gamma": 90.0}}}, "values": {"surface_energy_J_per_m2": 1.06, "work_function_eV": 3.34, "tensile_surface_stress_averaged_over_directions_N_per_m": 0.0, "outer_atoms_move_out_from_slab_middle_A": {"Sc": -0.25}, "moment_within_spheres_of_topmost_atoms_μB": {"Co": 0.54}, "their_moment_within_spheres_in_the_crystal_μB": {"Co": 1.08}}, "ground_state": {"method": "r²SCAN", "program": "dft", "energy_above_hull_meV_per_atom": 11, "magnetic_order": "ferromagnetic"}, "notes_on_the_results": {"notes": ["The final run lies 0.02 J/m² below the end of the relaxation, so it may be in another state of its spins or orbitals, in which the atoms weren't relaxed.", "The final run leaves forces of up to 0.10 eV/Å, so the moves are rough."]}, "run_times": {"this_property": ["The learned potential PET-OMat, first guess at the structure, which DFT may not use (9 atoms): 10 s on 4 vCPUs (AMD EPYC).", "The learned potential PET-OMat, screening and relaxations of candidate slabs, 3 runs (at most 96 atoms): from 33 s (1 face) to 2.6 min (10 faces) on 16 vCPUs (AMD EPYC), summing to 4.0 min.", "r²SCAN relaxation in a fixed cell, 2 runs (spin-polarised, cell with vacuum, 5 steps): 2.4 min (18 atoms, 50 k-points) and 2.6 min (27 atoms, 30 k-points) on 16 vCPUs (AMD EPYC).", "r²SCAN relaxation in a fixed cell (18 atoms, 50 k-points, spin-polarised, cell with vacuum, 5 steps): 3.0 min on 4 vCPUs (AMD EPYC 9R45).", "r²SCAN single point (18 atoms, 112 k-points, spin-polarised, cell with vacuum): 2.2 min on 16 vCPUs (AMD EPYC).", "r²SCAN single point (27 atoms, 70 k-points, spin-polarised, cell with vacuum): 10 s on one H100 GPU.", "r²SCAN single point, 2 runs (9 atoms, spin-polarised): 15 min (1,190 k-points) and 16 min (1,120 k-points) on 4 vCPUs (Intel Xeon 6975P-C).", "r²SCAN relaxation in a fixed cell (27 atoms, 25 k-points, spin-polarised, cell with vacuum, 5 steps): 46 s on 16 vCPUs (AMD EPYC).", "r²SCAN single point, 2 runs (spin-polarised): 52 s (9 atoms, 1,088 k-points) and 2.0 min (27 atoms, 64 k-points, cell with vacuum) on 16 vCPUs (Intel Xeon).", "Together these used 6.2 vCPU-hours and 10 s of an H100.", "These runs were for 3 cuts of its faces together."]}}